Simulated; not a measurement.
{"formula": "Ca4O3F2", "space_group": "C2/m", "property": "dielectric response", "method": {"name": "r²SCAN perturbation theory, at 0 K", "program": "dft", "known_error": "In our tests against measurements, in r²SCAN, electronic permittivities of main-group and closed-shell compounds were typically 4% too high (65 crystals), and static ones under 20 were 4% off (85, mostly measured at room temperature)."}, "notes": ["The indices and the reflectance, at normal incidence, hold well below the gap and above the vibrations, and the polarisability is by Clausius and Mossotti's relation. A single permittivity is a mean over directions, and the single index and the reflectance follow from the mean electronic permittivity. The principal indices are listed lowest first, and the birefringence is their spread.", "Tensors have x along a and y in the plane of a and b, and a Born tensor is that of the atom at its site's listed position, with a row for each direction of the field. An element's sites are numbered in the structure's order.", "The listed frequencies are harmonic, at Γ and transverse, with each degenerate set given once. Stability away from Γ wasn't calculated.", "The remaining notes are on the crystal's structure and ground state.", "The gap in r²SCAN is typically 20 to 30% too narrow, by our tests."], "structure": {"cell": {"a": 11.384, "b": 3.371, "c": 8.601, "beta": 123.66}, "sites": [["Ca", "4i", 0.23, 0, 0.2945], ["Ca", "4i", 0.4077, 0, 0.108], ["O", "2a", 0, 0, 0], ["O", "4i", 0.1988, 0, 0.8134], ["F", "4i", 0.3668, 0, 0.6199]], "relaxed_in": "r²SCAN", "starting_structure": "a calculated one from the Alexandria database"}, "values": {"static_permittivity": 9.02, "electronic_permittivity": 2.81, "ionic_permittivity": 6.21, "refractive_index": 1.68, "principal_refractive_indices": [1.63, 1.691, 1.711], "birefringence": 0.081, "reflectance_below_the_gap": 0.064, "electronic_polarisability_Å3_per_formula_unit": 12.4, "static_permittivity_tensor": [[9.42, 0, -0.09], [0, 10.3, 0], [-0.09, 0, 7.37]], "electronic_permittivity_tensor": [[2.85, 0, -0.04], [0, 2.93, 0], [-0.04, 0, 2.67]], "born_charges_e": [{"site": "Ca1", "mean": 2.28, "tensor": [[2.07, 0, -0.15], [0, 2.4, 0], [-0.2, 0, 2.36]]}, {"site": "Ca2", "mean": 2.19, "tensor": [[2.45, 0, 0.01], [0, 2.33, 0], [0.05, 0, 1.79]]}, {"site": "O1", "mean": -2.11, "tensor": [[-2.39, 0, -0.07], [0, -2.23, 0], [-0.12, 0, -1.7]]}, {"site": "O2", "mean": -2.11, "tensor": [[-2.18, 0, 0.21], [0, -2.48, 0], [0.2, 0, -1.67]]}, {"site": "F", "mean": -1.3, "tensor": [[-1.14, 0, -0.03], [0, -1.14, 0], [0, 0, -1.62]]}], "infrared_active_frequencies_cm-1": [166, 231, 242, 246, 279, 289, 301, 319, 334, 350, 432, 461], "permittivity_that_each_adds": [0.45, 0.43, 0.17, 0.81, 0.2, 0.89, 0.61, 0.6, 0.95, 0.93, 0.11, 0.05], "other_optical_frequencies_cm-1": [132, 150, 170, 204, 255, 259, 290, 340, 352, 360, 365, 475], "highest_polar_longitudinal_frequency_cm-1": 566}, "ground_state": {"method": "r²SCAN", "program": "dft", "energy_above_hull_meV_per_atom": 75, "magnetic_order": "none"}, "notes_on_the_results": {"notes": ["Of the 6.21 that the ions add to the mean permittivity, 0.95 comes from the vibration at 334 cm⁻¹ (kinetic energy 44% O, 39% Ca and 16% F), 0.93 from that at 350 cm⁻¹ (85% O and 15% Ca) and 0.89 from that at 289 cm⁻¹ (90% O). The lowest vibration that adds 0.1 or more is at 166 cm⁻¹ (75% Ca and 24% F), and adds 0.45. The polar vibrations' mean frequency, weighted by what each adds and taken over inverse squares, is 273 cm⁻¹.", "The lowest optical vibration's kinetic energy is 83% Ca and 11% F, and the highest one's 71% O and 23% Ca.", "The structure's symmetry forbids piezoelectricity."]}, "run_times": {"this_property": ["r²SCAN DFPT Γ-point phonons, permittivity and Born charges with their ground state (9 atoms, 81 k-points, further k-points of its own for the field's response): 15 s on 16 vCPUs (Intel Xeon)."]}}